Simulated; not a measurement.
{"formula": "Ag2HfF6", "space_group": "P-62m", "property": "point defect", "of": {"defect": "interstitial Hf"}, "method": {"name": "r²SCAN supercell at one k-point, searched from several starting structures in PBEsol, corrected for its size, and set against HSE06's band edges", "program": "VASP 6.6.1, with our DFT code for the band edges and the permittivity, and pydefect 0.10.1 for the correction"}, "notes": ["Charges from +5 to 0 were calculated, in a supercell of 81 atoms whose images lie 10.2 Å apart. There, at one mean-value k-point, away from Γ, VASP relaxed 14 defect structures with PBEsol, and then, with r²SCAN, the best at each charge that the defect held. A relaxation stops, often at its first step in the second functional, once it is predicted to gain under 4 meV more in the first or 8 meV in the second, and that gain is counted. One that runs out of steps may have up to 50 meV left. The size correction (after Kumagai and Oba) uses a static permittivity of 7.4 to 13.4 by axis.", "The band edges are HSE06's, by our DFT code, 4.6 eV apart. Aligned by the mean electrostatic potential, HSE06's valence-band top lies 1.08 eV below r²SCAN's, and its conduction-band bottom 0.55 eV above r²SCAN's, whose gap is 2.93 eV with the supercell's settings. These values leave out spin–orbit coupling, which narrows the ground state's gap by 0.21 eV. Unless it is said below, a deep level stays put while those edges move, so its depth changes by that edge's shift.", "The remaining notes are on the crystal's structure and ground state.", "r²SCAN puts Cu's and Ag's filled d levels too high, so such a compound's gap is typically 1 to 2 eV too narrow, and can close.", "With spin–orbit coupling a gap in r²SCAN is usually too narrow, so it needn't be nearer the real one than the gap without."], "caution": "Some of these results are doubtful; see the notes after them.", "values": {"stable_charges": null, "transition_levels": null, "formation_energy_with_fermi_level_at_valence_band_top_eV": null, "formation_energy_with_fermi_level_in_mid_gap_eV": null}, "structure": {"cell": {"a": 6.143, "c": 3.411}, "sites": [["Ag", "2c", "1/3", "2/3", 0], ["Hf", "1b", 0, 0, 0.5], ["F", "3f", 0.2279, 0, 0], ["F", "3g", 0.664, 0, 0.5]], "relaxed_in": "r²SCAN", "starting_structure": "a calculated one, made by putting other elements into a structure from the Materials Project or the Crystallography Open Database and relaxing it with the learned potential PET-OMat"}, "ground_state": {"method": "r²SCAN", "program": "our DFT code", "energy_above_hull_meV_per_atom": 15, "magnetic_order": "none"}, "notes_on_the_results": {"notes": ["The defect's levels aren't settled, since at a charge of 0 the whole cell rearranged. Started from the same rearrangement, the perfect supercell gains nothing that matters in PBEsol, so the rearrangement is the defect's own, and reaches too far for this cell.", "The study goes on without counting those runs of the defect, so none of the numbers below is settled. That leaves no calculated state at a charge of 0, though one there may be stable. It may lie far lower, so any formation energy below may be far too high, and any charge beyond those that were calculated is a guess. The perfect crystal itself may gain by the distortion that one of the defect's states sets off. As the Fermi level rises through the gap, the defect's charge goes from +4 to +3, then +2, then +1, then 0. (+4/+3) lies 0.33 eV above the valence-band top and 4.23 eV below the conduction-band bottom. (+3/+2) lies 2.08 eV above the valence-band top and 2.49 eV below the conduction-band bottom. (+2/+1) lies 3.30 eV above the valence-band top and 1.27 eV below the conduction-band bottom. (+1/0) isn't settled: at a charge of 0, a state that holds its electron may be missing. It isn't known whether the defect can turn negative.", "At a charge of +4, it has 5 F at 1.89 to 1.99 Å, and one Hf atom has moved 0.7 Å away from it. At a charge of +3, with one unpaired electron and 61% of the atoms' spin on one Hf and one Ag, it has 6 F at 1.98 to 2.28 Å, and 2 F atoms have moved 1.9 to 2.2 Å off their sites. At a charge of +2, it has 5 F at 1.98 to 2.07 Å, and one Ag atom has moved 2.2 Å away from it. At a charge of +1, with one unpaired electron and 52% of the atoms' spin on two Ag and one Hf, it has 6 F at 1.98 to 2.35 Å, and 2 F atoms have moved 2.1 Å off their sites.", "Formation energy, not settled: 9.95 eV with the Fermi level in mid-gap (2.97 eV at the valence-band top and 13.16 eV or less at the conduction-band bottom), under the conditions of growth that favour the defect most, with a chemical potential, counted from the element at 0 K, of −12.57 eV for Hf, in equilibrium with solid AgF from our own calculations, solid Ag₇Hf₆F₃₁ (structure by analogy) and solid Ag₅F₄ from our own calculations. Under the conditions that favour it least, it costs 1.12 eV more. These energies put the crystal 7 meV per atom above its competing phases of other formulas, which is within the functional's error, so it is taken as level with them, which narrows the chemical potentials' range or fixes them.", "At a charge of +3 the defect can capture an electron from the conduction-band bottom, which frees 2.49 eV. Its luminescence isn't settled, since its levels aren't, so these numbers are only for information. The atoms then move, by 9.5 amu^½ Å in mass-weighted distance, and give 0.86 eV to phonons, so the emission peaks at 1.63 eV. Of that relaxation, 0.32 eV is the correction for the cell's size, mostly for the ions' polarisation beyond it. The motion and its forces are only those within the cell. By the forces that set off that motion, the phonons' mean energy is 26 meV, and so the Huang–Rhys factor is 33. That makes the band 0.35 eV wide at half its height in the cold, and 0.52 eV at 300 K. The two states' parabolas cross 0.77 eV up, which is the classical barrier to capture without light. Any error in HSE06's gap passes into these energies.", "At a charge of 0 at least one starting structure didn't settle, or rearranged the whole cell, and is left out. Where Hf has a partly filled d or f shell, its levels are less sure, since r²SCAN misplaces such a shell.", "These further numbers aren't settled. A state at a charge of 0 isn't counted, since the whole cell rearranged. If it is counted, then by r²SCAN's own states, at +4, +3, +2, +1 and 0, (+1/0) lies 1.59 eV inside the conduction band, and the uncounted state at a charge of 0 misses being stable by 1.59 eV.", "Each charge's spin was chosen at a k-point that splits degenerate levels, and in PBEsol unless another came close there, so a higher one may be the true one. Only its likeliest places were calculated, so a lower one may have been missed. At a charge of +2 it has pushed one Ag so far that it may have taken that atom's site, and left that atom as the interstitial. The two may then cost less apart. Only the nearest neighbours are listed, so longer bonds may be left out.", "The remaining notes are on the crystal's structure and ground state.", "The crystal lies 15 meV per atom above another structure of this formula, one built by analogy with a form of K₂HfF₆, in space group C2/c."], "on_the_method": {"known_error": "This sort of defect wasn't checked systematically, but donors' levels deeper than 0.1 eV were 0.4 eV from measured ones on average, and anion vacancies' 0.6 eV; formation energies were 0.5 eV off for Schottky and Frenkel pairs, nearly all in halides, and a like calculation of neutral oxygen vacancies was 0.8 eV off."}}, "run_times": {"this_property": ["Our DFT code, r²SCAN single point (9 atoms, 112 k-points): 7 s on 4 vCPUs (Intel Xeon 6975P-C).", "Our DFT code, HSE06 single point with band energies (9 atoms, 54 k-points, bands at 1 k-point): 14 s on 16 vCPUs (AMD EPYC).", "Our DFT code, r²SCAN single point with band energies (9 atoms, 225 k-points, bands at 4 k-points): 7 s on 4 vCPUs (Intel Xeon 6975P-C).", "Our DFT code, r²SCAN DFPT Γ-point phonons, permittivity and Born charges with their ground state (9 atoms, 112 k-points, further k-points of its own for the field's response): 44 s on 4 vCPUs (AMD EPYC).", "pydefect, finite-size charge corrections, 19 runs: 2 to 4 s each on 4 vCPUs, summing to 43 s.", "Its runs, timed or not, include those on the perfect crystal, and any on an element, but not those behind its hull of competing phases."]}}